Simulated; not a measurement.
{"formula": "Rb5KH6", "space_group": "C2/m", "property": "relaxed structure and formation energy", "method": {"name": "r²SCAN+rVV10", "program": "dft"}, "notes": ["A learned potential took the relaxation's first steps, and DFT finished it. No distortion of lower symmetry was looked for, except any that an order of spins or orbitals brings, so the crystal may be unstable against one.", "The hull is built from a list of measured and predicted phases of these elements, in the same method. Most of those were relaxed by a learned potential and then loosely by DFT, which in a few left the potential's cell as it was.", "The formation energy leaves out zero-point energy, which matters with so much hydrogen.", "A label such as Rb1 counts that element's sites, in the structure's order.", "The formation energy is relative to bcc Rb, bcc K and H₂ molecules.", "Our list of phases has no other structure of this formula, so none was compared.", "The gap in r²SCAN+rVV10 is typically 20 to 30% too narrow, by our tests."], "values": {"formation_energy_eV_per_atom": -0.281, "energy_above_hull_meV_per_atom": 3, "cohesive_energy_eV_per_atom": 1.87, "band_gap_eV": 3.3, "gap_is_direct": true, "least_direct_gap_eV": 3.3, "density_g_per_cm3": 2.56, "volume_Å3_per_atom": 25.59, "magnetic_order": "none", "dimensions_of_bonding": 3, "is_polar": false, "nearest_neighbours_Å": {"K–H": 2.87, "Rb–H": 2.94}, "neighbours": {"Rb1": "6 H (4 at 2.94 and 2 at 3.02 Å) [RbH₆ octahedron]", "Rb2": "6 H (4 at 2.94 and 2 at 3.01 Å) [RbH₆ octahedron]", "Rb3": "6 H (2 at 2.95 and 4 at 2.96 Å) [RbH₆ octahedron]", "K": "6 H (2 at 2.87 and 4 at 2.88 Å) [KH₆ octahedron]", "H1": "1 K at 2.87 Å and 5 Rb (2 at 2.94, 2 at 2.95 and 1 at 3.02 Å)", "H2": "1 K at 2.88 Å and 5 Rb (2 at 2.94, 2 at 2.96 and 1 at 3.01 Å)"}, "lowest_mixture_of_other_formulas": [{"formula": "RbH", "space_group": "Fm-3m", "share_of_atoms": 0.833, "formation_energy_eV_per_atom": -0.279, "structure_is_from": "the Materials Project"}, {"formula": "KH", "space_group": "Fm-3m", "share_of_atoms": 0.167, "formation_energy_eV_per_atom": -0.309, "structure_is_from": "the Materials Project"}], "energy_above_that_mixture_meV_per_atom": 3}, "structure": {"cell": {"a": 7.22, "b": 12.505, "c": 7.216, "beta": 109.48}, "sites": [["Rb", "2a", 0, 0, 0], ["Rb", "4g", 0, 0.3335, 0], ["Rb", "4h", 0, 0.1668, 0.5], ["K", "2d", 0, 0.5, 0.5], ["H", "4i", 0.2571, 0, 0.7442], ["H", "8j", 0.2444, 0.3377, 0.7461]], "relaxed_in": "r²SCAN+rVV10", "before_relaxation": {"source": "a calculated one from the Alexandria database", "space_group": "C2/m", "cell": {"a": 7.286, "b": 12.58, "c": 7.256, "beta": 109.43}, "sites": [["Rb", "2a", 0, 0, 0], ["Rb", "4g", 0, 0.3342, 0], ["Rb", "4h", 0, 0.1668, 0.5], ["K", "2d", 0, 0.5, 0.5], ["H", "4i", 0.2562, 0, 0.7447], ["H", "8j", 0.2447, 0.3374, 0.7463]]}}, "notes_on_the_results": {"notes": ["The relaxed crystal is itself among the listed phases, one from Alexandria.", "No moments survive from a start with parallel spins.", "The band gap is direct, at Γ. The valence bands are as high at the zone-boundary point k = (0, 1, 0), to within 0.01 eV. Here k is in the reciprocal axes of the conventional cell."], "on_the_method": {"known_error": "On compounds with a large volume per atom in our tests, it missed measured formation enthalpies by 0.06 eV per atom and volumes by 1.7% on average. Its competing phases and elements may have used any of our builds. Put on one zero, their energies agreed within 0.13 meV per atom in nine of ten, but about one magnetic run in fifty ended in another state."}}, "run_times": {"relaxation_and_ground_state": ["The learned potential PET-MAD, first guess at the structure, which DFT may not use (12 atoms): 15 s on 4 vCPUs (AMD EPYC).", "r²SCAN+rVV10 single point (12 atoms, 36 k-points, spin-polarised): 17 s on 4 vCPUs (Intel Xeon).", "r²SCAN+rVV10 single point (12 atoms, 5×5×5 k-mesh): 6 s on 16 vCPUs (AMD EPYC).", "r²SCAN+rVV10 relaxation (12 atoms, 36 k-points, 4 steps): 7 s on 16 vCPUs (AMD EPYC).", "r²SCAN+rVV10 single point with band energies, 2 runs (12 atoms, 36 k-points): 8 s (bands at 33 k-points) and 10 s (bands at 83 k-points) on 16 vCPUs (AMD EPYC).", "Together these used 10 vCPU-minutes."]}}